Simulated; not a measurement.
{"formula": "ZnMnIn2O6", "space_group": "R3", "property": "electronic permittivity and Born charges", "method": {"name": "HSE06 perturbation theory, with the ions held, on the structure from r²SCAN+U (U = 1.7 eV on Mn), in its magnetic order", "program": "dft", "known_error": "In our tests of HSE06 on 15 magnetic insulators, beside four in which it gave no value or didn't finish, the electronic permittivity was typically 6% from the measured one, and no crystal's mean error was much over 10%, except in two compounds of Eu, whose values were 20 and 51% too high."}, "notes": ["The indices and the reflectance, at normal incidence, hold well below the gap and above the vibrations, and the polarisability is by Clausius and Mossotti's relation. A single permittivity is a mean over directions, and the single index and the reflectance follow from the mean electronic permittivity. The principal indices are listed lowest first, and the birefringence is their spread.", "Tensors have x along a and y in the plane of a and b, and a Born tensor is that of the atom at its site's listed position, with a row for each direction of the field. An element's sites are numbered in the structure's order.", "The structure's stability wasn't tested in HSE06.", "The remaining notes are on the crystal's structure and ground state.", "In our tests on oxides, the gap in r²SCAN with a U missed measured ones by 0.5 eV on average, and was about as often too wide as too narrow.", "r²SCAN+U can choose the wrong magnetic order, or give one to a crystal that really has none."], "structure": {"cell": {"a": 5.267, "c": 13.866}, "sites": [["Zn", "3a", 0, 0, 0], ["Mn", "3a", 0, 0, 0.4836], ["In", "3a", 0, 0, 0.2723], ["In", "3a", 0, 0, 0.7801], ["O", "9b", 0.0036, 0.6225, 0.2207], ["O", "9b", 0.0599, 0.3712, 0.0605]], "relaxed_in": "r²SCAN+U (U = 1.7 eV on Mn)", "starting_structure": "a calculated one from the Alexandria database"}, "values": {"electronic_permittivity": 5.11, "refractive_index": 2.26, "principal_refractive_indices": [2.219, 2.283, 2.283], "birefringence": 0.064, "reflectance_below_the_gap": 0.15, "electronic_polarisability_Å3_per_formula_unit": 15.3, "electronic_permittivity_tensor": [[5.21, 0, 0], [0, 5.21, 0], [0, 0, 4.92]], "born_charges_e": [{"site": "Zn", "mean": 2.75, "tensor": [[2.72, 0.36, 0], [-0.36, 2.72, 0], [0, 0, 2.83]]}, {"site": "Mn", "mean": 4.1, "tensor": [[4.19, 0.09, 0], [-0.09, 4.19, 0], [0, 0, 3.91]]}, {"site": "In1", "mean": 3.56, "tensor": [[3.31, -0.25, 0], [0.25, 3.31, 0], [0, 0, 4.05]]}, {"site": "In2", "mean": 3.34, "tensor": [[3.78, -0.19, 0], [0.19, 3.78, 0], [0, 0, 2.45]]}, {"site": "O1", "mean": -2.34, "tensor": [[-2.99, -0.08, 0.86], [-0.08, -1.89, -0.13], [1.05, -0.22, -2.14]]}, {"site": "O2", "mean": -2.24, "tensor": [[-1.99, -0.46, -0.01], [-0.46, -2.46, -0.69], [0.1, -0.63, -2.27]]}]}, "ground_state": {"method": "r²SCAN+U", "program": "dft", "energy_above_hull_meV_per_atom": 50, "magnetic_order": "ferromagnetic"}, "run_times": {"this_property": ["HSE06 single point (10 atoms, 50 k-points, spin-polarised): 47 s on 16 vCPUs (Intel Xeon).", "HSE06 DFPT permittivity and Born charges with their ground state (10 atoms, 50 k-points, further k-points of its own for the field's response, spin-polarised): 3.9 min on 16 vCPUs (Intel Xeon).", "Together these used 74 vCPU-minutes."]}}